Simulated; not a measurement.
{"film": "amorphous In–Ga oxide (In:Ga = 1:1)", "defect": "an oxygen vacancy", "series": "Oxygen vacancies in amorphous In–Ga oxide (In:Ga = 1:1), from site to site", "method": "Plane-wave PAW DFT in our DFT code, at the one k-point (¼, ¼, ¼) and at the film's own fixed lattice. r²SCAN found the structures, with the middle of a smooth cutoff at 330 eV in the searches and then at 540 eV. HSE06, DD-PBE0 and HISS are single points at those structures, at 510 eV. DD-PBE0 has 1/ε∞ = 0.275 of exact exchange, by the film's calculated ε∞, and HISS is a double range-separated hybrid. An even number of electrons was relaxed without spin, and then tested for a lower magnetic state in r²SCAN, but in the hybrids only at saddles with a narrow gap. \"HSE06, relaxed\" is no single point, but has each structure converged again in HSE06. At each charge DFT relaxed starting structures about the site, and for a full shell that stayed there a learned potential proposed more. The lowest form at the site was taken, which needn't be the lowest in the cell. Where hops were searched, it then settled, step by step, into any lower minimum that it reaches with its electrons kept, either over less than 0.2 eV or, if that minimum is no hop away, by a way no higher than its lowest hop. Values are for the settled form unless they say otherwise. A vacancy lies at that O site of the perfect film which is left over when all O are matched to those by the least movement, so it can move while trapped electrons stay on some of the same metals. An ionised one often settles at another site, and its main level then includes that move. Annealing, which wasn't done, would let an ionised one find lower sites and the glass close up further about it, and so raise its levels. A formation energy has the Fermi level at the conduction edge, counts O from ½O₂ and H from ½H₂ at rest, and has Kumagai and Oba's correction for a charge's images. A level (q/q′) is the Fermi level at which those charges tie. Levels are counted from the same method's conduction edge in the perfect cell, with its atoms at rest, so a negative one is in the gap and a positive one in the band. That edge is at Γ, from a 2×2×2 mesh. Electrons that spread over more than a quarter of the atoms are the band's, and give no value. Atoms' shares and charges, lengths and harmonic wavenumbers are r²SCAN's. A free energy adds the ideal gas and three modes for each atom that comes or goes, and no other change in the film's vibrations or edges. To see whether the glass itself had relaxed, each full shell's form was undone, with any missing O put back in the best of up to 25 holes. A form one hop away wasn't, and may include such a gain. It's the end of one of the lowest few hops, and others may end lower. In, Ga and Zn count as bonded to O within 2.65, 2.35 and 2.5 Å, and to H within 2.45, 2.2 and 2.25. A bond to O is broken or made if it passes that by 0.15 Å on both sides. Coordinates are in Å from the O, the vacant site, the H or the middle of two H.", "film's_making": "The film is modelled by 8 cubic, periodic and stoichiometric cells of 180 atoms, with no surface and no hydrogen of their own. A learned potential cooled each from a melt, at 10 K/ps from 1,900 to 700 K, at no pressure. r²SCAN relaxed the cells to zero pressure, though a cube keeps a shear stress of about 1 GPa, and aged them: it put a vacancy (neutral, and +2) or a proton at each O, or a hydride beside each metal atom, relaxed, undid that and relaxed again, and kept any form that was over 0.04 eV lower with no O–O or metal–metal bond. A wider search can still find lower ones. A sputtered or ALD film isn't made so, and its structure may differ.", "known_errors": "At 34 sites r²SCAN's search was repeated with twice the effort and another seed. Of their 60 forms, 49 kept their energy within 0.05 eV. Seven came out lower, by up to 0.4 eV (about 30% of r²SCAN's gap), and four higher, by up to 0.75. Forms in five compositions were relaxed again in cells eight times as large, in r²SCAN at the lower cutoff and with no new search. Some bare vacancies then gave their electrons to the band, and fell by 0.4 to 1.5 eV (30% of r²SCAN's gap or more), so the small cell can hold forms that a film wouldn't. They were all three neutral ones whose filled level lay within 0.3 eV of the conduction edge, three of 13 from there to 0.7, and seven of nine at +1 within 0.6, but none of 13 deeper forms. With electrons kept at the defect, 39 levels moved by 0.05 eV (root mean square; 4% of that gap), and 81 formation energies by 0.06, but 20 others, in which more than five atoms move over 0.5 Å, by 0.18 (15%). At the same structures, 16 r²SCAN levels differed in VASP by 0.04 eV, and 40 formation energies by 0.07 (root mean squares; 3 and 5% of the gap). From each method's conduction edge, 29 levels lay on average 0.57 eV higher in r²SCAN than in the RPA with G₀W₀'s edge, and 0.40 higher in HSE06 (19 and 14% of G₀W₀'s gap). DD-PBE0's and HISS's differed from the RPA's by 2 and 5% of it (root mean squares), though their gaps are 17% wider. Where the ionised vacancy barely stays at its site, how far it settles depends on the search. ", "lab_check": "We found no measured thermodynamic level or formation energy of this defect in an amorphous film, so those and their trends with composition are unchecked. In crystalline ZnO, each method makes the vacancy deep, with no stable +1 charge, as is observed. Its filled level's depth there was 32% (1.0 eV) less than its absorption peak's energy in HSE06, which misses our bar of 0.8 eV, and 9 to 11% less in DD-PBE0 and HISS. With no bar set, 53 neutral vacancies' filled levels in amorphous InGaZnO₄ were compared with the mean optical depths of states in two sorts of transistor, which were put down to vacancies only by comparison with DFT. On average HSE06's were 17 and 31% too shallow, DD-PBE0's 36 and 13% too deep, and HISS's within 15%. HSE06's gap of amorphous InGaZnO₄ is 21% under measured ones, and DD-PBE0's and HISS's are 8 to 9% over.", "cell": {"atoms": "In36 Ga36 O108", "side_Å": 13.21, "film's_density_g/cm³": 6.02}, "site": "cell 2, site 102 (In3Ga), an O that was chosen at random, apart from its cell's others, but its defect then led to a lower form of the cell, in which it needn't be a typical one", "that_O_in_the_perfect_film": {"its_metals_(and_how_many_O_each_has)": "Ga at 1.88 Å (5 O), In at 2.14 Å (6 O), In at 2.35 Å (6 O), In at 2.50 Å (6 O)", "Bader_charge_e": -1.31, "electron's_potential_energy_over_the_mean_at_O_eV": 0.45, "atoms_within_3.5_Å_xyz": "O 0.00 0.00 0.00; Ga -1.44 0.16 -1.20; In 0.72 2.01 0.23; In 0.15 -2.31 -0.38; In -1.40 -0.03 2.07; O -0.12 1.62 2.11; O -1.54 -1.63 -1.49; O -2.71 0.22 0.44; O -0.82 -2.13 1.67; O 1.66 -0.53 -2.29; O 2.12 -2.11 0.22; In 2.53 -0.55 1.54; O -0.65 1.02 -2.83; O 2.77 1.33 0.79; O -1.23 2.86 -0.79; O 1.54 2.56 -1.60; Ga 1.26 1.28 -2.95"}, "cell's_gap_eV": {"r²SCAN": 1.66, "HSE06": 2.69, "DD-PBE0": 3.62, "HISS": 3.64, "HSE06, relaxed": 2.74}, "calculated_static_permittivity_in_the_correction": 12.9, "charges": [{"charge": "+2", "starting_structures": "28, of which 5 went to another place or bonding", "film's_change": {"furthest_move": "O by 0.89 Å", "move_over_0.5_Å": "1 O", "bonds_broken": "1 In–O and 1 Ga–O", "bonds_made": "2 In–O and 1 Ga–O"}, "atoms_within_3.5_Å_xyz": "Ga -1.51 0.38 -1.32; In 0.83 2.14 0.36; O -1.17 -1.40 -1.44; O -1.04 2.03 -0.57; O -0.10 1.31 2.03; In 0.26 -2.49 -0.33; O -2.69 0.15 0.37; O 1.59 -0.43 -2.17; O -0.75 -2.09 1.59; In -1.66 -0.17 2.17; O 2.14 -1.94 0.32; O 2.77 1.34 0.81; O -0.73 1.12 -2.99; In 2.75 -0.47 1.79; O 1.54 2.62 -1.57; Ga 1.22 1.36 -2.95", "formation_energy_eV": {"r²SCAN": 2.99, "HSE06": 3.06, "DD-PBE0": 3.89, "HISS": 4.03, "HSE06, relaxed": 3.12}, "of_which_the_images'_correction_in_r²SCAN_eV": 0.43, "a_lower_form_one_hop_away": {"hop": "the vacancy moves", "barrier_in_r²SCAN_eV": 0.49, "formation_energy_eV": {"r²SCAN": 1.99, "HSE06": 1.89, "DD-PBE0": 2.66, "HISS": 2.5, "HSE06, relaxed": 1.93}}}, {"charge": "+1", "starting_structures": "3, of which 3 gave electrons to the conduction band", "no_form": "r²SCAN found none here, and the hybrids weren't tried."}, {"charge": "0", "starting_structures": "37, of which 8 gave electrons to the conduction band", "trapped_electrons": {"of_the_highest_filled_level": "Ga with 4 O has 19% (and gains 0.58 e), In with 5 O has 13% (and gains 0.40 e)", "closest_of_those_metals": "Ga–In at 2.76 Å, against 3.18 in the perfect film"}, "film's_change": {"furthest_move": "In by 0.28 Å", "bonds_made": "1 In–O"}, "atoms_within_3.5_Å_xyz": "Ga -1.27 0.30 -1.15; In 0.63 1.89 0.09; O -0.18 1.40 2.00; O -1.32 -1.52 -1.42; In 0.20 -2.51 -0.35; O -2.65 0.24 0.46; In -1.61 -0.15 2.22; O -0.77 -2.12 1.62; O 1.65 -0.50 -2.23; O 2.09 -2.04 0.30; O 2.73 1.31 0.76; In 2.62 -0.50 1.68; O -0.63 1.08 -2.92; O -1.19 3.04 -0.98; O 1.61 2.55 -1.65", "trapped_electrons'_Kohn–Sham_level_eV": {"r²SCAN": -0.2, "HSE06": -0.59, "DD-PBE0": -1.36, "HISS": -0.94, "HSE06, relaxed": -0.88}, "formation_energy_eV": {"r²SCAN": 3.52, "HSE06": 3.33, "DD-PBE0": 3.42, "HISS": 3.85, "HSE06, relaxed": 3.3}}], "level_(+2/0)_from_the_conduction_edge_eV": {"r²SCAN": 0.26, "HSE06": 0.13, "DD-PBE0": -0.23, "HISS": -0.09, "HSE06, relaxed": 0.09}, "that_level_with_the_lower_forms_one_hop_away_eV": {"r²SCAN": 0.76, "HSE06": 0.72, "DD-PBE0": 0.38, "HISS": 0.67, "HSE06, relaxed": 0.69}, "stable_charge_at_the_conduction_edge,_before_any_hop": {"r²SCAN": "+2", "HSE06": "+2", "DD-PBE0": "0", "HISS": "0", "HSE06, relaxed": "+2"}, "those_methods_agree_on_it": false, "notes": ["Adding this defect and undoing it lowered the cell by 0.17 eV in r²SCAN, so the search began again from the lower cell, in which the chosen O may have moved, and all values are counted from that.", "At charge 0, in r²SCAN, the highest filled level lies over the conduction edge or within 0.3 eV of it, so in a larger cell the band may take its electrons.", "At charge 0, r²SCAN's search found a way under 0.2 eV high on which it gives electrons to the conduction band.", "In DD-PBE0 and HISS, the other charge is the stable one after that hop."], "note_on_the_runs": "A run of rough relaxations has up to four, with the time of all and the steps of the longest.", "run_times": ["rough r²SCAN relaxations of a search, in our DFT code, 55 runs (179 to 180 atoms): 43 to 741 s each on 8 vCPUs (AMD EPYC, Intel Xeon).", "relaxations with a learned potential, and not DFT, 4 runs (179 atoms): 6 to 10 s each on one shared H100.", "r²SCAN relaxation and single point, in our DFT code, 4 runs (179 to 180 atoms): 189 to 362 s each on 8 vCPUs (AMD EPYC).", "single points in HSE06, DD-PBE0, HISS, with the search for lower states, in our DFT code, 3 runs (179 to 180 atoms): 39 to 51 s each on one H200.", "HSE06 relaxation and single point, in our DFT code, 3 runs (179 to 180 atoms): 24 to 27 s each on one H200.", "the molecule O₂ in each method, in our DFT code (2 atoms): 256 s on 8 vCPUs (AMD EPYC).", "r²SCAN force constants by finite differences, in our DFT code (180 atoms): 352 s on 8 vCPUs (AMD EPYC).", "single points in r²SCAN, HSE06, DD-PBE0, HISS, with the search for lower states, in our DFT code (180 atoms): 134 s on one H200.", "single points in HSE06, with the search for lower states, in our DFT code (180 atoms): 39 s on one H200."]}